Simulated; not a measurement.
{"formula": "Pr(HCO2)3", "space_group": "R3m", "property": "Bader charges", "method": {"name": "r²SCAN, with Bader's analysis of the density", "program": "our DFT code", "known_error": "In our tests on ten compounds of lanthanides with 4f in the core, our DFT code's charge on the lanthanide was 0.03 to 0.08 e higher than VASP's, and no other element's differed by more."}, "notes": ["A Bader charge is not an oxidation state: in a salt it's usually smaller, and in an alloy it also counts how the atoms share the space.", "Our own script averages the atoms' charges, and gives any maximum of the density on a bond between two like atoms of a non-metal or metalloid to those atoms.", "The remaining notes are on the crystal's structure and ground state.", "Pr is calculated as trivalent, with its 4f electrons held in the core, so their moment and levels are left out. Its PAW file is pslibrary's, regenerated with an added f projector that was set by agreement with VASP.", "Pr's filled 4f level can really lie above the anions' bands, and narrow the gap greatly.", "The gap in r²SCAN is usually too narrow, unless a real 4f level lies inside it."], "values": {"mean_charges_e": {"Pr": 2.37, "H": 0.12, "C": 1.68, "O": -1.3}, "mean_basin_volumes_Å3": {"Pr": 16.8, "H": 4.7, "C": 5.9, "O": 14.3}}, "structure": {"cell": {"a": 10.645, "c": 4.115}, "sites": [["Pr", "3a", 0, 0, 0], ["H", "9b", 0.1613, 0.8387, 0.4599], ["C", "9b", 0.1803, 0.8197, 0.207], ["O", "9b", 0.1345, 0.8655, 0.9827], ["O", "9b", 0.2483, 0.7517, 0.1633]], "relaxed_in": "r²SCAN", "starting_structure": "a measured one from the Crystallography Open Database"}, "ground_state": {"method": "r²SCAN", "program": "our DFT code", "energy_above_hull_meV_per_atom": 120, "magnetic_order_without_4f_moments": "none"}, "run_times": {"this_property": ["Our DFT code, r²SCAN single point with Bader charges (13 atoms, 320 k-points): 19 s on 4 vCPUs (AMD EPYC)."]}}